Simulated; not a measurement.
{"material": "amorphous Ti₀.₈B₀.₂O₁.₆₃N₀.₁₈ on SiGe", "family": "amorphous insulators on silicon, germanium and other cubic channels", "design": {"channel": "SiGe", "host": "Ti", "guest": "B", "share": 0.2, "nitrogen": 0.1}, "what": "one cell of amorphous Ti₀.₈B₀.₂O₁.₆₃N₀.₁₈", "formula": "Ti32B8N8O64", "method": "Quenched from the melt with the learned potential PET-MAD, which also gave the vibrations, and relaxed with its cell in r²SCAN (our DFT code). The gap with vibrations is from one snapshot, so its difference from the gap at rest is noisy. A gap is at Γ. It passes over one filled level for every 20 anions, and up to as many empty ones that are spread over fewer than ten atoms. The number of empty levels that are passed over is 0 in r²SCAN, 0 in HSE06, and in dielectric-dependent PBE0 0 at rest and 2 in the snapshot. So those four gaps may not all end on the same level. With no empty level passed over in each, and the same filled ones, the gaps would be 2.84, 3.87, 4.57 and 4.39 eV. Our DFT code is version 0.2.0, and VASP is version 6.6.1, in our patched build r10. PET-MAD gives forces in two ways, as the gradient of its energy and by a quicker direct prediction, which needn't agree with it. This cell was quenched with the gradient, and the glasses in the method's own check against measurements with the direct forces. The optical permittivity is from r²SCAN in VASP.", "check_against_measurements": {"summary": "This method failed its check, against internal photoemission from one group on 12 channels and photoemission from seven groups on silicon. Between channels, a change in the insulator's conduction edge over the channel's valence edge was 0.68 eV off (root mean square), where 0.5 was allowed and predicting no change gives 0.70. A change of insulator was 0.69 eV off for electrons, against 0.64, and 0.87 for holes, against 0.92. Without silica, both were about twice as far off as predicting no change. Against internal photoemission, the conduction edges of insulators other than silica lay 0.5 eV too low on silicon, on average, and 0.5 eV too high on germanium. Barriers for holes were 0.7 eV too high on average, and Al₂O₃'s and HfO₂'s on silicon 0.9 to 2.3 eV too high. Nine of the alloy channels weren't compared, SiGe among them. The channel's gap, which the barrier for electrons subtracts, is unchecked, as are the density, the permittivity and the bonds.", "properties": {}}, "caveats": ["By our own rule, a cell is partly crystallised if its cations' strongest Bragg peak is over half a perfect crystal's. Glassy ones have 0.15 to 0.4 of it, and some lie between.", "The hybrid's gaps of these glasses can miss those of real films by about 2 eV either way. Silica's is 9.9 eV against a measured 8.9 (Afanas'ev and Stesmans, 2000)."], "quench_ps": 14.1, "partly_crystallised": false, "density_g_cm3": 2.91, "optical_permittivity_zz": 4.12, "gap_ev": {"r2scan": 2.84, "hse06": 3.866, "dielectric_dependent_pbe0": 4.566, "dielectric_dependent_pbe0_with_vibrations": 4.522}, "cations": {"B": {"anions_around": 3.0, "median_bond_angstrom": 1.369}, "Ti": {"anions_around": 5.125, "median_bond_angstrom": 1.919}}, "largest_force_left_ev_angstrom": 0.051, "structure_from_learned_potential": {"lattice_angstrom": [[11.672, 0.0, 0.0], [0.0, 11.672, 0.0], [0.0, 0.0, 11.672]], "sites_fractional": [["O", 0.7814, 0.6675, 0.2413], ["Ti", 0.2444, 0.5677, 0.8926], ["Ti", 0.7072, 0.3811, 0.5864], ["B", 0.9808, 0.8573, 0.6871], ["Ti", 0.9316, 0.059, 0.8431], ["O", 0.0984, 0.2383, 0.1785], ["O", 0.4746, 0.9994, 0.7963], ["O", 0.6625, 0.7683, 0.6558], ["Ti", 0.6251, 0.3522, 0.861], ["N", 0.6062, 0.7651, 0.3728], ["O", 0.8356, 0.6478, 0.8173], ["Ti", 0.7384, 0.1388, 0.3685], ["Ti", 0.6249, 0.3786, 0.324], ["O", 0.7254, 0.3167, 0.7373], ["O", 0.7304, 0.5271, 0.5825], ["O", 0.852, 0.0106, 0.9724], ["O", 0.5653, 0.4877, 0.7836], ["O", 0.268, 0.2956, 0.4747], ["O", 0.4511, 0.9442, 0.2475], ["B", 0.2557, 0.4083, 0.5], ["Ti", 0.9656, 0.791, 0.1676], ["Ti", 0.7835, 0.7878, 0.7581], ["B", 0.9629, 0.2705, 0.9783], ["Ti", 0.2174, 0.8221, 0.0147], ["O", 0.4928, 0.7539, 0.7745], ["O", 0.8598, 0.5264, 0.0688], ["Ti", 0.9655, 0.5569, 0.7684], ["N", 0.1617, 0.4783, 0.4503], ["O", 0.6347, 0.4346, 0.1665], ["Ti", 0.7658, 0.9008, 0.0336], ["O", 0.8858, 0.3463, 0.5768], ["Ti", 0.7645, 0.3795, 0.0755], ["O", 0.9058, 0.2191, 0.8893], ["O", 0.791, 0.7131, 0.4635], ["O", 0.6616, 0.2056, 0.2417], ["O", 0.9285, 0.5529, 0.4], ["Ti", 0.9525, 0.2641, 0.2453], ["N", 0.3534, 0.9095, 0.9966], ["Ti", 0.9606, 0.7092, 0.4693], ["O", 0.0721, 0.306, 0.9639], ["Ti", 0.9095, 0.2784, 0.7265], ["O", 0.2289, 0.4942, 0.0358], ["Ti", 0.4657, 0.9789, 0.0965], ["Ti", 0.9821, 0.4473, 0.5006], ["O", 0.0978, 0.5859, 0.8403], ["O", 0.1165, 0.6849, 0.4595], ["O", 0.2814, 0.1683, 0.7474], ["N", 0.4771, 0.1408, 0.077], ["Ti", 0.2758, 0.5786, 0.184], ["Ti", 0.4131, 0.2767, 0.0139], ["O", 0.8875, 0.1231, 0.708], ["O", 0.7158, 0.314, 0.4334], ["O", 0.5422, 0.3881, 0.5923], ["O", 0.0365, 0.3474, 0.3673], ["O", 0.7048, 0.471, 0.9522], ["Ti", 0.1592, 0.2151, 0.8316], ["O", 0.1269, 0.8492, 0.8821], ["O", 0.9155, 0.4255, 0.8091], ["O", 0.3372, 0.317, 0.1437], ["O", 0.0683, 0.2831, 0.7235], ["O", 0.2704, 0.6184, 0.3408], ["O", 0.6667, 0.1158, 0.5147], ["N", 0.8857, 0.1526, 0.3263], ["O", 0.2697, 0.2605, 0.952], ["O", 0.6194, 0.5231, 0.3853], ["O", 0.8391, 0.3955, 0.2412], ["O", 0.4871, 0.418, 0.9828], ["Ti", 0.55, 0.9139, 0.3654], ["Ti", 0.7626, 0.8064, 0.3274], ["Ti", 0.1891, 0.3325, 0.0954], ["N", 0.473, 0.1637, 0.5872], ["O", 0.9267, 0.7791, 0.6197], ["O", 0.2394, 0.7113, 0.1285], ["O", 0.3342, 0.5087, 0.7803], ["O", 0.6972, 0.9705, 0.3431], ["O", 0.9958, 0.5531, 0.613], ["B", 0.1284, 0.4165, 0.342], ["Ti", 0.4284, 0.3003, 0.5087], ["Ti", 0.4012, 0.8687, 0.841], ["Ti", 0.647, 0.6438, 0.4802], ["O", 0.4952, 0.2516, 0.8386], ["O", 0.8703, 0.7517, 0.0305], ["O", 0.4313, 0.573, 0.1553], ["O", 0.9035, 0.2816, 0.079], ["N", 0.6282, 0.9753, 0.0713], ["O", 0.0929, 0.8817, 0.6821], ["O", 0.0096, 0.6407, 0.1978], ["O", 0.8254, 0.8824, 0.1853], ["O", 0.1687, 0.4426, 0.2375], ["O", 0.7197, 0.8283, 0.8844], ["Ti", 0.4328, 0.1406, 0.743], ["B", 0.1881, 0.6029, 0.419], ["B", 0.1658, 0.8732, 0.7758], ["Ti", 0.5506, 0.5312, 0.0709], ["O", 0.9062, 0.9026, 0.7687], ["O", 0.3462, 0.4524, 0.5592], ["O", 0.0817, 0.8636, 0.108], ["O", 0.2967, 0.7092, 0.9138], ["N", 0.6811, 0.2621, 0.994], ["O", 0.2787, 0.8858, 0.7494], ["Ti", 0.4582, 0.507, 0.682], ["B", 0.5546, 0.7273, 0.6823], ["O", 0.4885, 0.3191, 0.3676], ["O", 0.5165, 0.6451, 0.6023], ["B", 0.556, 0.0851, 0.5352], ["Ti", 0.8834, 0.5566, 0.231], ["Ti", 0.6352, 0.1435, 0.0927], ["Ti", 0.78, 0.6326, 0.979], ["O", 0.5148, 0.9786, 0.5022], ["O", 0.0837, 0.0821, 0.8599], ["O", 0.9429, 0.806, 0.3499], ["O", 0.6372, 0.6616, 0.0329]]}, "structure_after_r2scan": {"lattice_angstrom": [[11.696, -0.127, 0.192], [-0.127, 11.604, 0.267], [0.192, 0.267, 11.59]], "sites_fractional": [["O", 0.7822, 0.6688, 0.2429], ["Ti", 0.2429, 0.5729, 0.8891], ["Ti", 0.7046, 0.3772, 0.5908], ["B", 0.9889, 0.8689, 0.6763], ["Ti", 0.9349, 0.0615, 0.842], ["O", 0.0922, 0.2376, 0.1856], ["O", 0.4805, 0.0009, 0.8028], ["O", 0.6684, 0.7643, 0.6512], ["Ti", 0.6226, 0.3521, 0.8663], ["N", 0.6079, 0.7579, 0.3786], ["O", 0.8408, 0.6566, 0.8135], ["Ti", 0.735, 0.133, 0.3794], ["Ti", 0.6372, 0.3758, 0.3289], ["O", 0.723, 0.3157, 0.7415], ["O", 0.7321, 0.5252, 0.5918], ["O", 0.8484, 0.0088, 0.9702], ["O", 0.5623, 0.4868, 0.7836], ["O", 0.2683, 0.2947, 0.4775], ["O", 0.4447, 0.9241, 0.2492], ["B", 0.2562, 0.4074, 0.5007], ["Ti", 0.9608, 0.7936, 0.1615], ["Ti", 0.788, 0.7962, 0.7492], ["B", 0.9633, 0.272, 0.9829], ["Ti", 0.2102, 0.8247, 0.0089], ["O", 0.4953, 0.7577, 0.7709], ["O", 0.8584, 0.5262, 0.0697], ["Ti", 0.967, 0.5638, 0.7659], ["N", 0.1625, 0.477, 0.4497], ["O", 0.6317, 0.4338, 0.1685], ["Ti", 0.7574, 0.8965, 0.0287], ["O", 0.8848, 0.3501, 0.5795], ["Ti", 0.762, 0.3782, 0.0796], ["O", 0.9086, 0.2196, 0.8955], ["O", 0.7956, 0.7149, 0.4637], ["O", 0.6665, 0.2011, 0.2463], ["O", 0.9295, 0.5568, 0.3982], ["Ti", 0.9481, 0.2641, 0.2533], ["N", 0.3494, 0.9093, 0.9943], ["Ti", 0.9643, 0.7159, 0.4632], ["O", 0.0733, 0.3087, 0.966], ["Ti", 0.914, 0.2874, 0.732], ["O", 0.2305, 0.4922, 0.0321], ["Ti", 0.4594, 0.9698, 0.0979], ["Ti", 0.9835, 0.453, 0.5026], ["O", 0.0979, 0.5899, 0.837], ["O", 0.1189, 0.6868, 0.4461], ["O", 0.2863, 0.1825, 0.7478], ["N", 0.4754, 0.1338, 0.0885], ["Ti", 0.2767, 0.5762, 0.1786], ["Ti", 0.411, 0.2688, 0.0203], ["O", 0.8883, 0.1327, 0.711], ["O", 0.7144, 0.2983, 0.4448], ["O", 0.5379, 0.383, 0.5975], ["O", 0.0303, 0.3504, 0.3708], ["O", 0.7031, 0.4722, 0.9535], ["Ti", 0.1625, 0.2232, 0.8319], ["O", 0.127, 0.8526, 0.8728], ["O", 0.9112, 0.4315, 0.8135], ["O", 0.3335, 0.3121, 0.1484], ["O", 0.0716, 0.2976, 0.7242], ["O", 0.2767, 0.6178, 0.3334], ["O", 0.666, 0.09, 0.5268], ["N", 0.8837, 0.1458, 0.3371], ["O", 0.268, 0.2536, 0.9598], ["O", 0.6348, 0.5143, 0.3933], ["O", 0.8283, 0.3926, 0.2497], ["O", 0.4896, 0.4108, 0.9857], ["Ti", 0.542, 0.9028, 0.3685], ["Ti", 0.7622, 0.8098, 0.3265], ["Ti", 0.1887, 0.3296, 0.0961], ["N", 0.4753, 0.1563, 0.5883], ["O", 0.9343, 0.7942, 0.6076], ["O", 0.231, 0.7059, 0.1183], ["O", 0.3305, 0.505, 0.7826], ["O", 0.6871, 0.9664, 0.339], ["O", 0.9945, 0.5642, 0.6088], ["B", 0.1269, 0.4163, 0.3439], ["Ti", 0.4275, 0.2966, 0.5106], ["Ti", 0.3987, 0.8652, 0.8372], ["Ti", 0.6544, 0.6375, 0.4875], ["O", 0.4966, 0.2477, 0.8445], ["O", 0.8687, 0.7548, 0.026], ["O", 0.4309, 0.5742, 0.146], ["O", 0.9016, 0.2843, 0.0845], ["N", 0.6222, 0.9716, 0.0697], ["O", 0.1018, 0.8916, 0.6711], ["O", 0.0063, 0.6437, 0.1895], ["O", 0.8193, 0.8838, 0.1801], ["O", 0.1687, 0.4426, 0.2365], ["O", 0.7202, 0.8342, 0.8745], ["Ti", 0.4353, 0.1398, 0.748], ["B", 0.1904, 0.6035, 0.4118], ["B", 0.1708, 0.8829, 0.7661], ["Ti", 0.5525, 0.5284, 0.0667], ["O", 0.9139, 0.9109, 0.7591], ["O", 0.3454, 0.4519, 0.5585], ["O", 0.0802, 0.871, 0.1018], ["O", 0.2976, 0.7171, 0.9012], ["N", 0.6814, 0.261, 0.0002], ["O", 0.285, 0.9015, 0.7417], ["Ti", 0.4566, 0.5015, 0.682], ["B", 0.5579, 0.7268, 0.6807], ["O", 0.4942, 0.3184, 0.3703], ["O", 0.5183, 0.6441, 0.6045], ["B", 0.5512, 0.0701, 0.5407], ["Ti", 0.8795, 0.5573, 0.2321], ["Ti", 0.6334, 0.1377, 0.1016], ["Ti", 0.7828, 0.633, 0.9761], ["O", 0.5024, 0.969, 0.5032], ["O", 0.0872, 0.0864, 0.858], ["O", 0.945, 0.812, 0.339], ["O", 0.6407, 0.6638, 0.0309]]}, "run_times": ["r²SCAN and HSE06 on the channel's crystal in our DFT code (8 atoms): 40 s on 16 vCPUs (AMD EPYC).", "melt and quench of the insulator on the channel with PET-MAD, 10 runs (230 atoms): 564 to 1,484 s each on 16 vCPUs (AMD EPYC, Intel Xeon).", "r²SCAN relaxation of the stack in our DFT code, 10 runs (230 atoms): 189 to 808 s each on 16 vCPUs (AMD EPYC, Intel Xeon).", "melt, quench and vibrations of the glass with PET-MAD, on its energy's gradient, 6 runs (112 atoms): 3,371 to 3,524 s each on 4 vCPUs (AMD EPYC).", "r²SCAN relaxation of the glass in our DFT code, 6 runs (112 atoms): 253 to 934 s each on 16 vCPUs (AMD EPYC, Intel Xeon).", "levels of the glass in our DFT code, once with HSE06 and twice with dielectric-dependent PBE0, 6 runs (112 atoms): 354 to 699 s each on 16 vCPUs (AMD EPYC, Intel Xeon)."]}